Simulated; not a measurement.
{"formula": "CsNb4Cl11", "space_group": "Pmma", "property": "elastic stiffness", "method": {"name": "r²SCAN, from the stresses under strains of about 1% with the atoms relaxed, at 0 K", "program": "dft", "known_error": "In our tests of r²SCAN on semiconductors and insulators without moments, the bulk modulus was typically 6% from the measured one (167 crystals), and the shear modulus 4%, mostly too high (57)."}, "notes": ["The constants are the independent ones, in Voigt's notation, with x along a and y in the plane of a and b.", "The first three moduli are a polycrystal's, as Hill's means of Reuss's and Voigt's bounds, and they give the sound speeds and the Debye temperature. The hydrostatic bulk modulus is a single crystal's, in the limit of zero pressure. The minimum conductivity is Cahill's estimate of what vibrations alone would carry in the same solid fully disordered, at high temperature, and isn't the crystal's.", "An elastically stable crystal can still have unstable vibrations."], "caution": "Some of these results are doubtful; see the notes after them.", "values": {"bulk_modulus_GPa": 22.3, "shear_modulus_GPa": 13.3, "young_modulus_GPa": 33.2, "poisson_ratio": 0.25, "elastically_stable": true, "elastic_constants_GPa": {"C11": 78.0, "C12": 21.3, "C13": 11.5, "C22": 76.9, "C23": 7.1, "C33": 18.1, "C44": 3.9, "C55": 11.0, "C66": 25.7}, "density_g_per_cm3": 3.79, "hydrostatic_bulk_modulus_GPa": 16.4, "bulk_modulus_bounds_GPa": [16.4, 28.1], "shear_modulus_bounds_GPa": [9.5, 17.0], "universal_anisotropy_index": 4.6, "bulk_over_shear_modulus": 1.68, "young_moduli_along_x_y_z_GPa": [66.9, 70.1, 16.2], "linear_compressibilities_along_x_y_z_per_TPa": [3.39, 7.43, 50.2], "longitudinal_sound_speed_km_per_s": 3.25, "transverse_sound_speed_km_per_s": 1.87, "mean_sound_speed_km_per_s": 2.08, "debye_temperature_K": 213, "minimum_lattice_thermal_conductivity_W_per_m_K": 0.46}, "structure": {"cell": {"a": 16.232, "b": 6.977, "c": 6.922}, "sites": [["Cs", "2e", 0.25, 0, 0.4806], ["Nb", "4g", 0, 0.2874, 0], ["Nb", "4j", 0.1406, 0.5, 0.8798], ["Cl", "2f", 0.25, 0.5, 0.6001], ["Cl", "4i", 0.0831, 0, 0.133], ["Cl", "4j", 0.0862, 0.5, 0.2084], ["Cl", "4k", 0.25, 0.2678, 0.0124], ["Cl", "8l", 0.0774, 0.2493, 0.6898]], "relaxed_in": "r²SCAN", "starting_structure": "a measured one from the Crystallography Open Database"}, "ground_state": {"method": "r²SCAN", "program": "dft", "energy_above_hull_meV_per_atom": 0, "magnetic_order": "none"}, "notes_on_the_results": {"notes": ["The crystal is so anisotropic that its polycrystal's moduli are only a rough guide.", "The remaining notes are on the crystal's structure and ground state.", "Its volume ends 5% larger than in the measured structure from which it began, which is beyond the usual error.", "At its size, the gap in r²SCAN is typically 20 to 40% too narrow, by our tests, and can be under half the real one."]}, "run_times": {"this_property": ["r²SCAN relaxation in a fixed cell for the elastic constants, 7 runs (32 atoms, 72 k-points): from 31 s (4 steps) to 2.9 min (6 steps) on 16 vCPUs, summing to 11 min.", "r²SCAN single point for the elastic constants (32 atoms, 72 k-points): 13 s on 16 vCPUs (AMD EPYC).", "Together these used 2.9 vCPU-hours."]}}